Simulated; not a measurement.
{"formula": "Cs3CdGe2Br9", "space_group": "P-3m1", "property": "electric field gradients and quadrupole couplings", "method": {"name": "r²SCAN+rVV10", "program": "dft", "known_error": "In our tests on 74 crystals, 83 quadrupole couplings of various elements lay typically 10% from the measured ones, and within 25% four times in five, though small ones can be far off."}, "notes": ["The gradients are for atoms at rest. Vzz is the tensor's principal value of largest size. A coupling is the size of eQVzz/h, for the isotope's tabulated quadrupole moment Q (Stone, IAEA, INDC(NDS)-0833, 2021). A site's number counts its element's sites in the structure's order.", "The remaining notes are on the crystal's structure and ground state.", "The gap of a halide in r²SCAN+rVV10 is typically 25 to 35% too narrow, by our tests."], "structure": {"cell": {"a": 7.78, "c": 9.528}, "sites": [["Cs", "1a", 0, 0, 0], ["Cs", "2d", "1/3", "2/3", 0.3359], ["Cd", "1b", 0, 0, 0.5], ["Ge", "2d", "1/3", "2/3", 0.8352], ["Br", "3e", 0.5, 0, 0], ["Br", "6i", 0.1665, 0.8335, 0.6669]], "relaxed_in": "r²SCAN+rVV10", "starting_structure": "a calculated one from the Alexandria database"}, "values": {"sites": {"Cs1": {"Vzz_1e21_V_per_m2": -0.35, "asymmetry": 0.0, "isotope": "133Cs", "quadrupole_coupling_size_MHz": 0.029, "highest_NQR_line_MHz": 0.006}, "Cs2": {"Vzz_1e21_V_per_m2": 0.167, "asymmetry": 0.0, "isotope": "133Cs", "quadrupole_coupling_size_MHz": 0.014, "highest_NQR_line_MHz": 0.003}, "Cd": {"Vzz_1e21_V_per_m2": -0.056, "asymmetry": 0.0}, "Ge": {"Vzz_1e21_V_per_m2": -0.087, "asymmetry": 0.0, "isotope": "73Ge", "quadrupole_coupling_size_MHz": 0.414, "highest_NQR_line_MHz": 0.069}, "Br1": {"Vzz_1e21_V_per_m2": 30.8, "asymmetry": 0.0, "Vzz_axis": "towards a neighbouring Ge", "isotope": "79Br", "quadrupole_coupling_size_MHz": 230, "highest_NQR_line_MHz": 115}, "Br2": {"Vzz_1e21_V_per_m2": 28.2, "asymmetry": 0.0, "Vzz_axis": "along its bonds to Cd and Ge", "isotope": "79Br", "quadrupole_coupling_size_MHz": 211, "highest_NQR_line_MHz": 105}}}, "ground_state": {"method": "r²SCAN+rVV10", "program": "dft", "energy_above_hull_meV_per_atom": 16, "magnetic_order": "none"}, "notes_on_the_results": {"notes": ["By Löwdin's projections, Br1's p orbital along the axis of Vzz holds 1.56 electrons, and the two across it 1.88 each on average; Br2's p orbital along the axis of Vzz holds 1.68 electrons, and the two across it 1.88 each on average. These counts move charge from anions to cations, so they compare only between sites with like neighbours, and to about 0.03 electron. In our tests such counts followed large changes of a gradient, but not always those of about 10%."]}, "run_times": {"this_property": ["r²SCAN+rVV10 single point with electric field gradients (15 atoms, 100 k-points): 58 s on 4 vCPUs (Intel Xeon).", "r²SCAN+rVV10 single point (15 atoms, 100 k-points): 52 s on 4 vCPUs (Intel Xeon).", "Together these used 7.3 vCPU-minutes."]}}